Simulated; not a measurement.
{"formula": "Er2S3", "space_group": "Pnma", "property": "relaxed structure and formation energy", "method": {"name": "r²SCAN", "program": "our DFT code", "known_error": "On compounds of trivalent lanthanides with 4f in the core in our tests, it missed measured volumes by 1.5% and five formation enthalpies by 0.1 eV per atom on average. Its competing phases and elements may have used one too. Put on one zero, their energies agreed within 0.13 meV per atom in nine of ten, but about one magnetic run in fifty ended in another state."}, "notes": ["A learned potential took the relaxation's first steps, and DFT finished it. No distortion of lower symmetry was looked for, except any that an order of spins or orbitals brings, so the crystal may be unstable against one.", "The hull is built from a list of measured and predicted phases of these elements, in the same method. Most of those were relaxed by a learned potential and then loosely by DFT, which in a few left the potential's cell as it was.", "A label such as Er1 counts that element's sites, in the structure's order.", "The formation energy is relative to hcp Er (taken without spin, though weak 5d moments would lower that metal by about 20 meV per atom in r²SCAN with 4f frozen) and orthorhombic S₈.", "A real form can lie above another if it is made at high pressure or temperature. DFT can also misrank two forms, as r²SCAN puts rutile above anatase, and hcp Co above bcc.", "Er is calculated as trivalent, with its 4f electrons held in the core, so their moment and levels are left out. Its PAW file is pslibrary's, regenerated with an added f projector that was set by agreement with VASP.", "Holding 4f in the core leaves false steps in formation energy from one lanthanide to the next. The energy above the hull mostly cancels these steps. A frozen 4f shell overstates the lanthanides' contraction. In our r²SCAN tests against measured cells, insulators' volumes were typically 2% too large with Pr or Nd and 1 to 2% too small with Dy to Tm, against 0.5% too large with Y, La or Lu."], "structure": {"cell": {"a": 10.512, "b": 3.818, "c": 10.408}, "sites": [["Er", "4c", 0.0105, 0.25, 0.1868], ["Er", "4c", 0.1917, 0.25, 0.5039], ["S", "4c", 0.1187, 0.25, 0.9443], ["S", "4c", 0.2733, 0.25, 0.1944], ["S", "4c", 0.4538, 0.25, 0.8729]], "relaxed_in": "r²SCAN", "before_relaxation": {"source": "a calculated one from the Materials Project", "space_group": "Pnma", "cell": {"a": 10.503, "b": 3.814, "c": 10.409}, "sites": [["Er", "4c", 0.01, 0.25, 0.1872], ["Er", "4c", 0.192, 0.25, 0.5043], ["S", "4c", 0.1185, 0.25, 0.9447], ["S", "4c", 0.2729, 0.25, 0.1944], ["S", "4c", 0.454, 0.25, 0.8732]]}}, "values": {"formation_energy_eV_per_atom": -2.385, "energy_above_hull_meV_per_atom": 21, "band_gap_eV": 0.93, "gap_is_direct": true, "least_direct_gap_eV": 0.93, "density_g_per_cm3": 6.85, "volume_Å3_per_atom": 20.89, "magnetic_order_without_4f_moments": "none", "dimensions_of_bonding": 3, "is_polar": false, "nearest_neighbours_Å": {"Er–S": 2.71}, "neighbours": {"Er1": "7 S at 2.71 to 2.78 Å", "Er2": "8 S (7 at 2.78 to 2.83 and 1 at 3.33 Å)", "S1": "5 Er (2 at 2.71, 1 at 2.77 and 2 at 2.83 Å)", "S2": "5 Er (1 at 2.76, 3 at 2.78 and 1 at 3.33 Å)", "S3": "5 Er (2 at 2.75, 2 at 2.80 and 1 at 2.81 Å)"}, "shortest_distances_of_other_pairs_Å": {"Er–Er": 3.81}, "lowest_mixture_of_other_formulas": [{"formula": "Er15S22", "space_group": "C2/m", "share_of_atoms": 0.925, "formation_energy_eV_per_atom": -2.39, "structure_is_by_analogy": true}, {"formula": "ErS2", "space_group": "C2/m", "share_of_atoms": 0.075, "formation_energy_eV_per_atom": -1.998, "structure_is_from": "OQMD"}], "energy_above_that_mixture_meV_per_atom": -25}, "measured": ["Measured on Er2S3 (monoclinic, P21/m): band gap 2.58 eV (single crystal).", "Measured on Er2S3 (monoclinic, P21/m): density 6.07 g/cm³ (298 K).", "Measured on Er2S3 (monoclinic, P21/m): density 6.21 g/cm³ (theoretical density).", "Measured on Er2S3 (P21/m): volume 22.95 Å³/atom (diffraction)."], "notes_on_the_results": {"notes": ["Through its 7 S, Er1 shares faces with 2 Er, edges with 8 Er, and corners with 6 Er. Through its 8 S, Er2 shares faces with 4 Er, edges with 6 Er, and corners with 8 Er.", "The crystal lies 21 meV per atom above another structure of this formula, one built by analogy with a form of Tm₂S₃, in space group Ia-3. That structure has a formation energy of −2.407 eV per atom and 24.7 Å³ per atom, and is listed with 40 atoms in its primitive cell. On its own mesh of k-points, that structure's gap is 2.6 eV in r²SCAN.", "The relaxed crystal is itself among the listed phases, one from the Materials Project, and the Materials Project or the COD lists a sample in its space group.", "No moments survive from a start with parallel spins.", "The band gap is direct, at Γ.", "At its size, the gap in r²SCAN is typically 20 to 40% too narrow, by our tests, and can be under half the real one."]}, "run_times": {"relaxation_and_ground_state": ["The learned potential PET-OMat, first guess at the structure, which DFT may not use (20 atoms): 9 s on 4 vCPUs (AMD EPYC).", "Our DFT code, r²SCAN single point (20 atoms, 24 k-points, spin-polarised): 33 s on 4 vCPUs (Intel Xeon Platinum 8488C).", "Our DFT code, r²SCAN single point (20 atoms, 96 k-points): 3 s on one H100 GPU.", "Our DFT code, r²SCAN single point (20 atoms, 90 k-points): 5 s on 16 vCPUs (AMD EPYC).", "Our DFT code, r²SCAN relaxation (20 atoms, 40 k-points, 5 steps): 27 s on 4 vCPUs (Intel Xeon Platinum 8488C).", "Our DFT code, r²SCAN single point with band energies (20 atoms, 72 k-points, bands at 87 k-points): 16 s on 16 vCPUs (AMD EPYC).", "Our DFT code, r²SCAN single point with band energies (20 atoms, 72 k-points, bands at 4 k-points): 32 s on 4 vCPUs (AMD EPYC).", "Together these used 12 vCPU-minutes and 3 s of an H100."]}}